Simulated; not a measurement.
{"material": "amorphous SiO₂/largely crystalline HfO₂ with an oxide layer of 75% Ca and 25% Sn", "family": "dipole layers between amorphous silica and largely crystalline hafnia", "design": {"dopant": "Sn", "codopant": "Ca", "share": 75}, "added_cations_1e14_per_cm2": {"Ca": 5.44, "Sn": 1.81}, "method": "Learned potentials made this structure. NEP89 quenched the two films, and PET-MAD relaxed them, and then, with every mass set to 25 u, melted the middle of the stack at 5000 K, held it at 3200 K for 4.5 ps, cooled it to 1400 K in 9 ps and then to 100 K, and relaxed it. r²SCAN at 500 eV (PAW, Γ point, dipole correction) then relaxed it for up to 12 steps, towards 0.12 eV/Å. Atoms tagged 0 stayed where the potentials put them, and those tagged 2 moved as one body. The undoped stacks' and crystalline oxides' values were calculated beforehand in the DFT code, with the same PAW files. A threshold shift is the vacuum step of a blank, which is the same stack with a layer of HfO₂, less this stack's.", "check_against_measurements": "This method missed its check: for six elements, differences between mean shifts were 0.32 V off, where 0.25 was allowed and predicting no change gives 0.44. That supports a large change's direction, and not its size. The other quantities are unchecked. No measured shift was compared for Ca. No measured shift was compared for Sn.", "limits": "There is no silicon channel, gate metal or fixed charge, and the layer was put at the interface by hand. The potentials have no explicit long-range electrostatics. PET-MAD's energies favour large dipoles more than r²SCAN's do, so it probably exaggerates differences between layers. The slab's free faces can set its gap. The melt's height is fixed by an assumed volume for each oxide, which the added thickness mostly repeats.", "note": "This is one small glass. Its step scatters from glass to glass by 0.6 to 1.2 V, depending on the layer, so only the mean of many is a prediction. A state's shares are as the DFT code divides it among the atoms, and another division would give other shares.", "zero_of_the_shifts": "The blank only adds HfO₂ to HfO₂, which should shift nothing, yet its vacuum step lies 0.26 ± 0.05 V from that of the stack with no layer, for an unknown cause. So the zero of these shifts is unsure by about that much, and those from the blank were mostly more negative than the measured ones.", "threshold_shift_of_all_cells_V": {"mean": -0.666, "standard_error": 0.08, "cells": 123, "mean_from_the_stack_with_no_layer": -0.394}, "r2SCAN": {"vacuum_step_hafnia_less_silica_eV": -0.622, "slab_gap_eV": 3.68, "highest_filled_state_shares": {"O": 0.94, "Si": 0.0, "Hf": 0.03, "Ca": 0.02, "Sn": 0.0}, "lowest_empty_state_shares": {"O": 0.57, "Si": 0.09, "Hf": 0.05, "Ca": 0.1, "Sn": 0.19}, "threshold_shift_V": -0.668, "largest_force_left_eV_per_angstrom": 2.215, "dopants": {"Ca": {"effective_coordination_number": 4.7, "oxygen_bond_angstrom": 2.34, "share_of_its_oxygens_on_Si": 0.38, "share_of_its_oxygens_on_Hf": 0.73}, "Sn": {"effective_coordination_number": 4.95, "oxygen_bond_angstrom": 2.017, "share_of_its_oxygens_on_Si": 0.33, "share_of_its_oxygens_on_Hf": 0.56}}, "Si_O_Si_bridges": 42, "oxygens_on_one_Si": 12, "O_O_bonds": 0}, "structure_from_the_learned_potentials": {"cell_angstrom": [10.5, 10.5, 29.0], "elements": "O O O Si O Si Si Si Si O O O Si O O Si O O Si O Si O O Si O Si O Si O Si O O O O O Si O O Si O Si O O O O O O Si O O O O O O O Si O Si Si Si Si O Si O O O O O Si O O O O Hf O Hf Hf O O O O O O O O O Hf Hf O O O Hf O Hf O O O O Hf O Hf O O O Hf O Hf Hf O O O O Hf Hf Hf O Hf Hf O Hf O O O Hf Hf Hf O O O Hf O Hf O O O O O O O O Hf O O O O Ca O O O O Ca O O O Ca Ca Ca O O Sn Sn Ca", "tags": "101001111001011111000011000010001111110101010010000100011110101101010100221221221222211121211122222122112111212212211112111122121221112121111222111111111111111111", "positions_angstrom": [[3.044, 5.436, 10.156], [8.64, 5.703, 7.736], [2.519, 9.883, 9.22], [5.654, 4.928, 6.926], [6.681, 10.021, 9.036], [6.104, 1.043, 9.363], [8.76, 3.587, 14.984], [2.723, 8.835, 12.355], [1.73, 4.912, 9.477], [6.353, 4.644, 8.373], [8.553, 8.902, 7.618], [2.389, 2.316, 11.784], [1.719, 0.686, 8.717], [7.259, 3.072, 12.319], [7.978, 6.415, 12.822], [9.042, 10.181, 11.694], [4.722, 1.367, 10.31], [9.712, 2.378, 11.323], [2.967, 1.622, 6.148], [2.766, 3.223, 5.837], [8.082, 9.222, 9.115], [2.188, 3.916, 8.206], [7.929, 7.801, 10.037], [0.841, 2.552, 11.04], [8.873, 7.211, 5.589], [7.969, 4.474, 8.583], [9.904, 9.843, 5.577], [2.728, 4.519, 6.79], [8.326, 5.217, 15.219], [0.227, 0.651, 6.118], [0.451, 7.987, 6.958], [4.494, 1.259, 5.654], [5.96, 6.238, 14.576], [9.114, 10.103, 10.051], [8.255, 4.309, 10.148], [2.893, 8.351, 9.59], [1.088, 1.495, 9.886], [7.839, 7.83, 15.291], [8.563, 2.838, 6.195], [3.383, 10.337, 12.086], [8.208, 5.837, 6.165], [7.296, 1.953, 9.966], [2.876, 1.287, 7.742], [7.648, 0.396, 12.155], [8.455, 3.114, 7.809], [5.592, 3.574, 6.061], [5.326, 5.717, 11.538], [9.53, 8.482, 6.404], [0.432, 0.506, 7.734], [6.58, 5.996, 6.118], [1.726, 0.815, 5.456], [1.987, 8.273, 11.002], [4.114, 5.325, 7.052], [0.811, 6.047, 8.745], [7.326, 1.817, 5.78], [7.776, 7.65, 11.712], [6.259, 8.146, 11.944], [3.802, 1.374, 11.767], [4.94, 7.281, 11.522], [1.43, 6.865, 7.493], [8.176, 2.883, 11.029], [1.761, 5.754, 6.342], [7.537, 6.485, 14.442], [0.832, 4.07, 10.517], [8.563, 4.352, 5.509], [3.863, 7.712, 12.675], [5.712, 1.647, 7.893], [4.392, 7.97, 10.113], [5.797, 2.002, 6.322], [8.901, 8.655, 12.276], [2.737, 7.598, 8.123], [9.898, 2.016, 5.814], [8.233, 3.1, 21.731], [9.706, 10.099, 23.115], [5.178, 10.406, 14.576], [9.708, 3.099, 23.116], [1.869, 8.349, 22.012], [7.004, 8.36, 19.985], [0.502, 4.847, 23.483], [2.982, 6.599, 21.728], [7.038, 3.445, 17.779], [5.703, 6.601, 21.534], [8.561, 1.35, 23.544], [3.31, 4.849, 23.542], [8.231, 6.602, 21.732], [7.286, 2.819, 14.847], [5.841, 3.271, 19.322], [2.946, 8.65, 18.313], [0.501, 8.35, 23.486], [9.654, 4.767, 19.208], [5.702, 10.099, 21.534], [5.973, 9.915, 19.224], [3.975, 2.912, 18.694], [0.403, 6.633, 19.271], [0.456, 3.098, 21.528], [5.75, 1.348, 23.491], [2.984, 3.099, 21.727], [8.562, 8.351, 23.544], [4.456, 3.098, 23.118], [6.89, 9.614, 17.484], [7.119, 1.35, 22.019], [3.309, 1.35, 23.541], [9.977, 6.484, 17.328], [1.663, 8.363, 19.903], [7.121, 4.85, 22.018], [8.342, 0.394, 14.84], [6.07, 6.616, 19.362], [0.049, 10.187, 19.256], [0.453, 10.098, 21.529], [6.991, 4.862, 19.953], [0.454, 6.6, 21.529], [8.562, 4.852, 23.543], [8.836, 8.312, 17.107], [7.117, 8.35, 22.021], [1.871, 4.847, 22.012], [9.54, 1.51, 19.272], [2.872, 4.715, 18.054], [2.796, 1.376, 18.158], [7.347, 6.649, 17.784], [4.453, 10.098, 23.119], [9.33, 3.343, 16.539], [1.462, 3.018, 17.856], [1.678, 4.851, 19.813], [8.447, 4.932, 17.612], [1.87, 1.349, 22.012], [9.707, 6.6, 23.115], [9.497, 10.147, 17.522], [5.751, 4.848, 23.488], [2.088, 6.751, 18.013], [4.454, 6.598, 23.118], [5.705, 3.098, 21.534], [6.738, 1.165, 13.725], [10.323, 8.527, 15.594], [9.699, 8.268, 19.158], [3.309, 8.349, 23.54], [1.986, 9.0, 13.792], [0.501, 1.35, 23.483], [6.585, 1.348, 19.663], [4.789, 8.057, 18.743], [1.584, 1.376, 19.914], [0.245, 3.037, 19.482], [2.981, 10.099, 21.728], [8.23, 10.1, 21.731], [5.749, 8.349, 23.493], [1.593, 10.166, 17.94], [1.472, 6.962, 15.75], [10.354, 0.136, 12.522], [1.242, 0.749, 15.006], [3.301, 8.718, 16.259], [4.716, 5.266, 18.692], [5.665, 8.402, 15.753], [3.337, 1.449, 16.26], [2.469, 4.877, 16.144], [10.013, 3.38, 14.063], [4.738, 4.187, 10.088], [8.083, 1.337, 17.232], [1.236, 3.006, 15.498], [4.062, 10.436, 18.806], [4.811, 2.044, 12.845], [10.193, 10.142, 14.466], [3.116, 10.374, 15.057], [5.722, 4.369, 13.365]]}, "structure_after_r2SCAN": {"cell_angstrom": [10.5, 10.5, 29.0], "elements": "O O O Si O Si Si Si Si O O O Si O O Si O O Si O Si O O Si O Si O Si O Si O O O O O Si O O Si O Si O O O O O O Si O O O O O O O Si O Si Si Si Si O Si O O O O O Si O O O O Hf O Hf Hf O O O O O O O O O Hf Hf O O O Hf O Hf O O O O Hf O Hf O O O Hf O Hf Hf O O O O Hf Hf Hf O Hf Hf O Hf O O O Hf Hf Hf O O O Hf O Hf O O O O O O O O Hf O O O O Ca O O O O Ca O O O Ca Ca Ca O O Sn Sn Ca", "tags": "101001111001011111000011000010001111110101010010000100011110101101010100221221221222211121211122222122112111212212211112111122121221112121111222111111111111111111", "positions_angstrom": [[3.121, 5.396, 10.117], [8.64, 5.703, 7.736], [2.568, 9.93, 9.275], [5.654, 4.928, 6.926], [6.681, 10.021, 9.036], [6.086, 1.046, 9.362], [9.563, 4.064, 15.01], [2.716, 8.76, 12.232], [1.763, 4.922, 9.47], [6.353, 4.644, 8.373], [8.553, 8.902, 7.618], [2.295, 2.257, 11.621], [1.719, 0.686, 8.717], [7.198, 3.106, 12.38], [8.25, 6.512, 12.668], [9.37, 10.249, 11.503], [4.713, 1.411, 10.338], [9.68, 2.527, 11.392], [2.967, 1.622, 6.148], [2.766, 3.223, 5.837], [8.082, 9.222, 9.115], [2.188, 3.916, 8.206], [7.966, 7.809, 9.989], [0.777, 2.589, 10.964], [8.873, 7.211, 5.589], [7.969, 4.474, 8.583], [9.904, 9.843, 5.577], [2.728, 4.519, 6.79], [8.929, 5.617, 15.087], [0.227, 0.651, 6.118], [0.451, 7.987, 6.958], [4.494, 1.259, 5.654], [6.463, 6.492, 14.604], [9.21, 10.12, 9.878], [8.186, 4.307, 10.16], [3.001, 8.364, 9.529], [0.966, 1.62, 9.722], [8.421, 8.208, 14.925], [8.563, 2.838, 6.195], [3.411, 10.277, 12.123], [8.208, 5.837, 6.165], [7.228, 1.997, 9.995], [2.876, 1.287, 7.742], [8.088, 0.59, 12.02], [8.455, 3.114, 7.809], [5.592, 3.574, 6.061], [5.415, 5.797, 11.651], [9.53, 8.482, 6.404], [0.432, 0.506, 7.734], [6.58, 5.996, 6.118], [1.726, 0.815, 5.456], [2.087, 8.148, 10.861], [4.114, 5.325, 7.052], [0.811, 6.047, 8.745], [7.326, 1.817, 5.78], [7.944, 7.76, 11.645], [6.406, 8.228, 11.947], [3.664, 1.345, 11.682], [5.071, 7.372, 11.536], [1.43, 6.865, 7.493], [8.116, 2.9, 11.06], [1.761, 5.754, 6.342], [8.022, 6.77, 14.312], [0.842, 4.13, 10.516], [8.563, 4.352, 5.509], [3.942, 7.782, 12.65], [5.712, 1.647, 7.893], [4.516, 8.015, 10.087], [5.797, 2.002, 6.322], [9.114, 8.762, 12.107], [2.737, 7.598, 8.123], [9.898, 2.016, 5.814], [8.902, 3.777, 21.2], [10.376, 10.776, 22.585], [6.131, 10.853, 14.416], [10.378, 3.776, 22.585], [2.538, 9.026, 21.482], [7.55, 9.034, 19.458], [1.172, 5.524, 22.953], [3.652, 7.276, 21.197], [7.502, 4.114, 17.279], [6.372, 7.278, 21.004], [9.23, 2.028, 23.014], [3.979, 5.526, 23.012], [8.9, 7.28, 21.201], [8.274, 3.057, 14.85], [6.381, 3.956, 18.834], [3.478, 9.279, 17.609], [1.171, 9.027, 22.956], [10.296, 5.448, 19.007], [6.371, 10.777, 21.004], [6.528, 10.583, 18.708], [4.552, 3.528, 18.285], [1.056, 7.237, 18.797], [1.125, 3.776, 20.997], [6.42, 2.026, 22.96], [3.654, 3.777, 21.197], [9.231, 9.029, 23.014], [5.125, 3.775, 22.587], [7.45, 10.254, 17.005], [7.789, 2.028, 21.489], [3.978, 2.027, 23.01], [10.482, 6.991, 17.009], [2.349, 9.022, 19.34], [7.79, 5.528, 21.487], [9.326, 0.581, 14.567], [6.557, 7.312, 18.884], [0.697, 10.812, 18.823], [1.122, 10.775, 20.998], [7.649, 5.56, 19.378], [1.123, 7.277, 20.998], [9.232, 5.529, 23.013], [9.382, 8.952, 16.81], [7.787, 9.028, 21.49], [2.541, 5.525, 21.482], [10.201, 2.169, 18.97], [3.521, 5.298, 17.516], [3.394, 1.995, 17.671], [7.866, 7.329, 17.367], [5.122, 10.776, 22.588], [10.016, 3.978, 16.617], [2.126, 3.653, 17.275], [2.362, 5.482, 19.272], [8.959, 5.592, 17.499], [2.54, 2.027, 21.481], [10.376, 7.277, 22.585], [9.959, 10.792, 17.335], [6.42, 5.526, 22.958], [2.687, 7.331, 17.406], [5.123, 7.275, 22.588], [6.375, 3.776, 21.003], [7.741, 1.384, 13.78], [11.022, 9.11, 15.657], [10.345, 8.853, 18.772], [3.978, 9.026, 23.01], [1.64, 8.671, 13.365], [1.171, 2.027, 22.953], [7.18, 2.0, 19.094], [5.342, 8.64, 18.032], [2.257, 2.07, 19.4], [0.876, 3.712, 18.918], [3.65, 10.777, 21.198], [8.9, 10.778, 21.201], [6.419, 9.026, 22.963], [2.156, 10.856, 17.399], [1.804, 7.246, 15.269], [10.799, 0.225, 12.078], [2.146, 1.049, 14.389], [3.94, 9.478, 15.597], [5.309, 5.85, 18.258], [6.227, 8.712, 15.598], [4.108, 2.264, 15.785], [3.305, 5.369, 15.55], [10.786, 3.935, 14.027], [4.866, 4.224, 10.228], [8.688, 2.029, 17.131], [2.258, 3.415, 14.842], [4.622, 11.014, 18.272], [4.382, 2.004, 12.998], [11.11, 10.321, 14.072], [4.159, 11.259, 14.535], [5.835, 4.611, 13.61]]}, "run_times": ["melt and quench of 2 cells with the learned potential PET-MAD, 64 runs (162 atoms): 1,901 to 6,134 s each on 4 vCPUs (AMD EPYC, Intel Xeon).", "r²SCAN relaxation, 128 runs (162 atoms): 123 to 1,045 s each on 16 vCPUs (AMD EPYC, Intel Xeon).", "HSE06 single point, 4 runs (162 atoms): 644 to 1,051 s each on 16 vCPUs (Intel Xeon)."]}